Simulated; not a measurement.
{"material": "amorphous Sn₃₈In₃₆Hf₂₆ oxide", "family": "amorphous oxide semiconductors", "design": {"base": "In", "second": "Hf", "second_percent": 26, "third": "Sn", "third_percent": 38, "fourth": null, "fourth_percent": 0}, "nominal_atomic_percent": {"Hf": 9.22, "In": 12.77, "O": 64.54, "Sn": 13.48}, "method": "The learned potential PET-MAD-S 1.6 cooled 6 melts of about 97 atoms (starting temperature 4000 to 4400 K) at 89 to 280 K/ps, with its pressure corrected to DFT's, to 45% of their starting temperature, and then to 300 K in a few ps. r²SCAN+rVV10 then relaxed each glass's atoms and volume at 0 K. Springs kept the hot anions from pairing. So fast a quench leaves more disorder than a real glass has, and the composition may really crystallise or unmix. VASP then calculated the cells in r²SCAN+rVV10 at one k-point, without spin. A cell counts as relaxed if no force is over 0.15 eV/Å. A learned potential proposes how the ions follow a strain or a field, and directions in which it slides are pinned. That can leave one cell's modulus a fifth too high. The moduli are Voigt's averages, an upper bound. Neighbours are counted within 1.32 times the cation's usual distance to its three nearest anions, and their means are over the cations. The mean bond length averages each kind of bond's median. The formation energy is from the elements' crystals and molecules, whose runs had their own cutoff and k-meshes, with no correction. The electrons' responses are plain r²SCAN's. ε∞ is from our DFT code, by perturbation theory on a 3×3×3 mesh, with the cells as VASP had relaxed them. The ions' part of κ is VASP's, with Born charges from a finite field at one k-point. The spectrum is VASP's, of independent electrons on a 3×3×3 mesh, with the empty bands raised by HSE06's shift. Tauc's line is fitted where α is 30,000 to 200,000 per cm, and no gap is given where it ends well below the cells' lowest transitions. The index is at 633 nm, from our DFT code's ε∞, with that spectrum's dispersion.", "check_against_measurements": {"summary": "Against measurements on dense films and bulk glasses of oxides and oxynitrides, this method's mean error, and its root-mean-square error in a change, were: density 1% low and 5% (45 cases); Young's modulus 18% low and 21% (29 cases); index 1% high and 3% (34 cases); dielectric constant κ 3% low and 37% (76 cases); Tauc gap 13% low and 23% (31 cases, and 1 with no value). Over amorphous materials of all sorts, they were 1% high and 2% for 50 bond lengths, and 1% high and 13% for 53 coordination numbers. No formation energy or thermal conductivity was compared. Those cases had ε∞ from VASP's finite field at one k-point, so the index and κ with our DFT code's ε∞ haven't been compared with measurements.", "properties": {"density": {"bar": "met", "least_change_taken_as_resolved": "12%"}, "Young's modulus": {"bar": "missed, with an error in a change of 21% (23% among films), against a bar of 11% and 64% for predicting no change", "least_change_taken_as_resolved": "26%"}, "refractive index": {"bar": "missed, with an error in a change of 4.1% among films, against a bar of 3.5% and 19% for predicting no change", "least_change_taken_as_resolved": "7%"}, "dielectric constant κ": {"bar": "missed, with an error in a change of 37% (45% among films), against a bar of 15% and 90% for predicting no change", "least_change_taken_as_resolved": "57%"}, "mean bond length": {"bar": "missed, with an error in a change of 2.7% among films, against a bar of 2% and 22% for predicting no change", "least_change_taken_as_resolved": "4%"}, "mean coordination number": {"bar": "missed, with an error in a change of 13% (15% among films), against a bar of 10% and 69% for predicting no change", "least_change_taken_as_resolved": "17%"}}}, "density_g_per_cm3": {"mean": 7.418, "standard_error": 0.061, "cells": 6}, "youngs_modulus_gpa": {"mean": 117.637, "standard_error": 8.893, "cells": 4}, "refractive_index": {"mean": 2.112, "standard_error": 0.009, "cells": 4}, "static_dielectric_constant": {"mean": 17.322, "standard_error": 1.265, "cells": 4}, "mean_coordination": {"mean": 5.889, "standard_error": 0.042, "cells": 6}, "mean_bond_length_angstrom": {"mean": 2.11, "standard_error": 0.004, "cells": 6}, "formation_energy_ev_per_atom": {"mean": -2.292, "standard_error": 0.01, "cells": 6}, "reuss_lower_bound_on_youngs_modulus_gpa": 83.65, "neighbours": {"Hf": {"O": {"number": 6.37, "median_distance_angstrom": 2.114}}, "In": {"O": {"number": 5.77, "median_distance_angstrom": 2.166}}, "O": {"Hf": {"number": 0.912, "median_distance_angstrom": 2.114}, "In": {"number": 1.133, "median_distance_angstrom": 2.166}, "Sn": {"number": 1.188, "median_distance_angstrom": 2.054}}, "Sn": {"O": {"number": 5.671, "median_distance_angstrom": 2.054}}}, "notes_on_the_results": {"remarks": ["1 of the 6 melts showed Bragg peaks at first, and ended amorphous only when cooled again, faster.", "Cell 1 gave no elastic constants. They came out unstable, which this method's noise can cause.", "Cell 2 gave no elastic constants. They came out unstable, which this method's noise can cause.", "HSE06's highest filled and lowest empty levels at Γ, which may be a defect's, lie 3.01, 3.19, 2.67, 2.75 eV apart in the cells. It puts the six levels on each side of the gap 1.11 eV further apart, on average, than r²SCAN does.", "No Tauc gap is given, since the fitted line ends below the cells' lowest transitions.", "The cells' own indices are 2.089, 2.134, 2.108, 2.116, and those cells' mean density is 7.385 g/cm³."]}, "run_times": ["r²SCAN response to a field in our DFT code, 4 runs (96 to 104 atoms): 34 to 42 s each on one H100."]}